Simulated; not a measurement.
{"formula": "SrLaNi2Sb2", "space_group": "P-3m1", "property": "plasma frequency and Fermi velocity", "method": {"name": "r²SCAN", "program": "The DFT code and BoltzTraP2 26.3.1", "known_error": "In our tests on 28 metals, its plasma frequencies missed the measured ones by 13% in the median and were mostly too high, most of all in the magnets Fe and FeSn, at 1.7 and 2.6 times the measured."}, "notes": ["BoltzTraP2 interpolated the bands from 415 irreducible k-points. The sums over the Fermi surface are at 300 K, without spin–orbit coupling. The plasma frequency is Drude's, unscreened. All electrons are taken to have one mean free path λ, which isn't calculated. Correlations that make electrons heavier are left out."], "structure": {"cell": {"a": 4.359, "c": 8.977}, "sites": [["Sr", "1a", 0, 0, 0], ["La", "1b", 0, 0, 0.5], ["Ni", "2d", "1/3", "2/3", 0.2713], ["Sb", "2d", "1/3", "2/3", 0.7462]], "relaxed_in": "r²SCAN", "starting_structure": "a calculated one from the Alexandria database"}, "values": {"plasma_frequency_eV": 3.05, "rms_fermi_velocity_1e5_m_per_s": 5.3, "resistivity_times_mean_free_path_1e-16_ohm_m2": 28.9, "lowest_plasma_frequency_eV": 0.38, "highest_plasma_frequency_eV": 3.72, "resistivity_times_mean_free_path_along_best_axis_1e-16_ohm_m2": 19.4, "resistivity_times_mean_free_path_along_worst_axis_1e-16_ohm_m2": null}, "ground_state": {"method": "r²SCAN", "program": "dft", "energy_above_hull_meV_per_atom": 46, "magnetic_order": "none"}, "notes_on_the_results": {"notes": ["The plasma frequency is 3.72 eV in the ab plane and 0.38 along c, with a root mean square of 3.05. On their own k-mesh, these sums have 0.31 states per eV and atom at the Fermi level.", "The resistivity times λ is 19.4 × 10⁻¹⁶ Ω m² in the ab plane and 1800 along c, with a harmonic mean of 28.9. A product of over 999 isn't given as a value, since it is only rough, and the k-mesh's noise can make it far too low."]}, "run_times": {"this_property": ["r²SCAN single point with band energies, 2 runs (6 atoms, 405 k-points): 20 s (bands at 69 k-points) and 29 s (bands at 192 k-points) on 4 vCPUs (AMD EPYC).", "r²SCAN single point with band energies, 3 runs (6 atoms, 405 k-points): from 12 s (bands at 415 k-points) to 13 s (bands at 320 k-points) on 16 vCPUs (AMD EPYC), summing to 37 s.", "BoltzTraP2, band interpolation and Boltzmann transport, 3 runs (6 atoms, 5 bands): from 5 s (69 irreducible k-points) to 6 s (415 irreducible k-points) on 4 vCPUs (AMD EPYC), summing to 16 s.", "Together these used 14 vCPU-minutes."]}}